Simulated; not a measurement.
{"title": "Ni dissolved in Mo", "series": ["Guests in Mo, on the host's site", "Ni in elemental metals, on the host's site"], "method": "Plane-wave PAW DFT in our DFT code, in a neutral periodic cell of the ideal crystal, of fixed size, at 0 K, with no zero-point energy or spin–orbit coupling. The learned potential PET-OMat-S 1.0 proposed starting structures, and gives none of the values. r²SCAN relaxed them with quicker settings: a 2×2×2 k-mesh, a smearing of 0.2 eV, coarser grids, larger cores for a host's late metals, and plane waves that fade out around 390 eV. r²SCAN's energies are single points at those structures, on a 5×5×5 mesh (interpolated from a coarser one) with that cutoff at 510 eV and a search for lower electronic and magnetic states, and are extrapolated from a smearing of 0.1 eV to none. PBEsol, RPBE and optB86b-vdW gave single points on the coarse mesh, with spin only where r²SCAN has moments and with those structures stretched to each one's own lattice, and take r²SCAN's correction for the mesh.", "definitions": "A solution energy is that of putting one guest atom in the crystal, and is positive where that costs energy. The guest comes from face-centred cubic Ni, whose atoms' moments, in μB, are 0.7 in r²SCAN, 0.6 in PBEsol, 0.7 in RPBE and 0.6 in optB86b-vdW. A removed host atom joins the host. A relaxation volume is by how much the defect would swell a free crystal, from the cell's pressure. The strain energy is roughly what that swelling would take off the solution energy, and hasn't been taken off. A route's highest saddle includes the making of any vacancy, and so is its activation energy in equilibrium, along its easiest direction. Routes and sites that aren't listed aren't compared, and may be lower.", "known_errors": "These solution energies haven't been checked against measurements. In metals, solutes' activation energies by vacancies were on average 6% off the measured ones, and their differences 74%. That misses our mark for the differences. In tests, a final mesh 1.6 times as dense moved 9 solution energies by 0.03 eV on average (0.9% of their size, and 0.06 eV at most). Cells of twice the size moved 15 solution energies by 0.05 eV on average (1.4% of their size, and 0.19 eV at most). VASP in our DFT code's place moved 9 solution energies by 0.01 eV on average (0.3% of their size, and 0.03 eV at most).", "host": {"name": "Mo", "structure": "body-centred cubic", "space_group": "Im-3m (229)", "r²SCAN lattice constants, Å": [3.151, 3.151, 3.151], "r²SCAN bulk modulus, GPa": 273, "supercell": "108 sites, at least 13.37 Å from their images"}, "sites": {"on the Mo site": {"solution energy, eV": {"r²SCAN": 0.99, "PBEsol": 0.82, "RPBE": 0.8, "optB86b-vdW": 0.78}, "agreement": "r²SCAN, PBEsol, RPBE and optB86b-vdW put it from 0.78 to 0.99 eV, a spread of 21% of r²SCAN's value.", "in r²SCAN": {"guest's nearest atoms' distances, Å": {"Mo": [2.73, 2.73, 2.73, 2.73, 2.74, 2.74, 2.74, 2.74, 3.09, 3.09, 3.09, 3.09, 3.09, 3.1]}, "guest's Bader charge, e": -0.45, "guest's Bader volume, Å³": 13.3, "guest's moment, μB": 0.0, "relaxation volume, Å³": -4.3, "those distances in the perfect crystal, Å": {"Mo": [2.73, 2.73, 2.73, 2.73, 2.73, 2.73, 2.73, 2.73, 3.15, 3.15, 3.15, 3.15, 3.15, 3.15]}, "guest's distance from the site, Å": 0.0, "largest move of a host atom, Å": 0.06, "strain energy of the fixed cell, eV": 0.01, "atoms around the guest (x y z from it, Å)": "Mo 1.58 -1.58 -1.58; Mo 1.58 -1.58 1.58; Mo -1.58 -1.58 -1.58; Mo -1.58 -1.58 1.58; Mo 1.58 1.58 -1.58; Mo 1.58 1.58 1.58; Mo -1.58 1.58 -1.58; Mo -1.58 1.58 1.58; Mo 0.00 -3.09 0.00; Mo 3.09 0.00 0.00; Mo 0.00 0.00 -3.09; Mo 0.00 0.00 3.09; Mo -3.09 0.00 0.00; Mo 0.00 3.10 0.00"}}}, "compared": {"each route's highest saddle over the guest on its lowest site, eV": {"by vacancies": {"r²SCAN": 4.04, "PBEsol": 3.81, "RPBE": 3.6, "optB86b-vdW": 3.7}}}, "run_times": ["r²SCAN relaxation of the perfect supercell, in our DFT code (108 atoms): 127 s on 16 vCPUs (AMD EPYC).", "r²SCAN single points at the full cutoff, on the fine mesh with a search for lower electronic states, and on the coarse mesh, in our DFT code, 2 runs (108 atoms): 536 to 1,272 s each on 32 vCPUs (AMD EPYC, Intel Xeon).", "single points in PBEsol, RPBE, optB86b-vdW, in our DFT code, 2 runs (108 atoms): 219 to 486 s each on 8 vCPUs (AMD EPYC).", "relaxations of a reference crystal or molecule in each functional, in our DFT code, 4 runs (1 atoms): 6 to 18 s each on 8 vCPUs (AMD EPYC).", "a search for single sites' forms with the learned potential PET-OMat-S 1.0, which only proposes structures (108 atoms): 55 s on 4 vCPUs (AMD EPYC).", "r²SCAN relaxations of one site, in our DFT code (108 atoms): 355 s on 8 vCPUs (AMD EPYC)."]}